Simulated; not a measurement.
{"formula": "CsSm2AgS4", "space_group": "Cmcm", "property": "Bader charges", "method": {"name": "r²SCAN+rVV10, with Bader's analysis of the density", "program": "our DFT code", "known_error": "In our tests on ten compounds of lanthanides with 4f in the core, our DFT code's charge on the lanthanide was 0.03 to 0.08 e higher than VASP's, and no other element's differed by more."}, "notes": ["Sites are numbered by element in the order of the structure's list, and are given only where an element's atoms differ by 0.05 e or more.", "A Bader charge is not an oxidation state: in a salt it's usually smaller, and in an alloy it also counts how the atoms share the space.", "Our own script averages the atoms' charges, and gives any maximum of the density on a bond between two like atoms of a non-metal or metalloid to those atoms.", "The remaining notes are on the crystal's structure and ground state.", "Sm is calculated as trivalent, with its 4f electrons held in the core, so their moment and levels are left out. Its PAW file is pslibrary's, regenerated with an added f projector that was set by agreement with VASP.", "Sm's empty 4f level may really lie below the conduction band, and narrow the gap.", "r²SCAN+rVV10 puts Cu's and Ag's filled d levels too high, so such a compound's gap is typically 0.6 to 1.1 eV too narrow, and can close."], "structure": {"cell": {"a": 4.142, "b": 14.103, "c": 14.348}, "sites": [["Cs", "4c", 0, 0.1124, 0.25], ["Ag", "4c", 0, 0.8331, 0.25], ["Sm", "8f", 0, 0.3678, 0.0632], ["S", "4a", 0, 0, 0], ["S", "4c", 0, 0.431, 0.25], ["S", "8f", 0, 0.2589, 0.6002]], "relaxed_in": "r²SCAN+rVV10", "starting_structure": "a calculated one from the Alexandria database"}, "values": {"mean_charges_e": {"Cs": 0.79, "Ag": 0.28, "Sm": 1.95, "S": -1.24}, "charges_of_unlike_sites_e": {"S1": -1.39, "S2": -1.12, "S3": -1.23}, "mean_basin_volumes_Å3": {"Cs": 33.4, "Ag": 19.3, "Sm": 18.3, "S": 30.1}}, "ground_state": {"method": "r²SCAN+rVV10", "program": "our DFT code", "energy_above_hull_meV_per_atom": 5, "magnetic_order_without_4f_moments": "none"}, "run_times": {"this_property": ["Our DFT code, r²SCAN+rVV10 single point with Bader charges (16 atoms, 96 k-points): 22 s on 16 vCPUs (Intel Xeon)."]}}